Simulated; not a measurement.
{"formula": "Ti4Sn2N", "space_group": "I4/mmm", "property": "Bader charges", "method": {"name": "r²SCAN, with Bader's analysis of the density", "program": "our DFT code", "known_error": "In our tests on over 100 crystals, our DFT code's and VASP's mean charges of an element differed by 0.01 e in the median, and by about 0.3 e at most, in perchlorates, where our DFT code's match a calculation with all the electrons."}, "notes": ["A Bader charge is not an oxidation state: in a salt it's usually smaller, and in an alloy it also counts how the atoms share the space.", "Our own script averages the atoms' charges, and gives any maximum of the density on a bond between two like atoms of a non-metal or metalloid to those atoms.", "Electrons between the atoms, as in an electride, count as an atom's unless the density has a maximum there.", "The values leave out spin–orbit coupling."], "structure": {"cell": {"a": 4.09, "c": 14.216}, "sites": [["Ti", "4c", 0, 0.5, 0], ["Ti", "4e", 0, 0, 0.1481], ["Sn", "4e", 0, 0, 0.349], ["N", "2a", 0, 0, 0]], "relaxed_in": "r²SCAN", "starting_structure": "a calculated one from the Alexandria database"}, "values": {"mean_charges_e": {"Ti": 1.22, "Sn": -1.45, "N": -1.97}, "mean_basin_volumes_Å3": {"Ti": 11.6, "Sn": 30.8, "N": 11.2}}, "ground_state": {"method": "r²SCAN", "program": "our DFT code", "energy_above_hull_meV_per_atom": 58, "magnetic_order": "none"}, "run_times": {"this_property": ["Our DFT code, r²SCAN single point with Bader charges (7 atoms, 800 k-points): 11 s on 4 vCPUs (AMD EPYC)."]}}